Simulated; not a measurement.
{"formula": "Na3Sr2YbSb2As", "space_group": "Amm2", "property": "relaxed structure and formation energy", "method": {"name": "r²SCAN+rVV10", "program": "dft", "known_error": "On compounds with a large volume per atom in our tests, it missed measured formation enthalpies by 0.06 eV per atom and volumes by 1.7% on average. Its competing phases and elements may have used any of our builds. Put on one zero, their energies agreed within 0.13 meV per atom in nine of ten, but about one magnetic run in fifty ended in another state."}, "notes": ["A learned potential took the relaxation's first steps, and DFT finished it. No distortion of lower symmetry was looked for, except any that an order of spins or orbitals brings, so the crystal may be unstable against one.", "The hull is built from a list of measured and predicted phases of these elements, in the same method. Most of those were relaxed by a learned potential and then loosely by DFT, which in a few left the potential's cell as it was.", "A label such as Na1 counts that element's sites, in the structure's order.", "Our list of phases has no other structure of this formula, so none was compared.", "r²SCAN binds trivalent Yb too weakly, by about 0.6 eV for each Yb atom beyond its usual error, and divalent YbCl₂ by 0.4, in our tests against measurement.", "With spin–orbit coupling a gap in r²SCAN+rVV10 is usually too narrow, so it needn't be nearer the real one than the gap without."], "caution": "Some of these results are doubtful; see the notes after them.", "structure": {"cell": {"a": 4.687, "b": 13.68, "c": 8.057}, "sites": [["Na", "2a", 0, 0, 0], ["Na", "4d", 0, 0.1174, 0.3492], ["Sr", "4e", 0.5, 0.2026, 0.0257], ["Yb", "2b", 0.5, 0, 0.6246], ["Sb", "4d", 0, 0.16, 0.7268], ["As", "2b", 0.5, 0, 0.2449]], "relaxed_in": "r²SCAN+rVV10", "before_relaxation": {"source": "a calculated one from the Open Quantum Materials Database", "space_group": "Amm2", "cell": {"a": 4.702, "b": 13.822, "c": 8.101}, "sites": [["Na", "2a", 0, 0, 0], ["Na", "4d", 0, 0.1172, 0.3519], ["Sr", "4e", 0.5, 0.2021, 0.0287], ["Yb", "2b", 0.5, 0, 0.6284], ["Sb", "4d", 0, 0.1614, 0.7296], ["As", "2b", 0.5, 0, 0.2431]]}}, "values": {"formation_energy_eV_per_atom": -0.99, "energy_above_hull_meV_per_atom": 61, "cohesive_energy_eV_per_atom": 3.01, "band_gap_eV": 0.16, "gap_is_direct": true, "least_direct_gap_eV": 0.16, "density_g_per_cm3": 4.73, "volume_Å3_per_atom": 28.7, "magnetic_order": "none", "formation_energy_with_spin_orbit_eV_per_atom": -0.982, "band_gap_with_spin_orbit_eV": 0.0, "states_at_fermi_level_with_spin_orbit_per_eV_per_atom": null, "dimensions_of_bonding": 3, "is_polar": true, "nearest_neighbours_Å": {"Na–As": 2.96, "Yb–As": 3.06, "Na–Sb": 3.1, "Sr–As": 3.29}, "neighbours": {"Na1": "2 As at 3.06 Å, 2 Sb at 3.10 Å, 2 Na at 3.24 Å, 4 Sr at 3.63 Å and 2 Yb at 3.83 Å", "Na2": "2 As at 2.96 Å, 2 Sb at 3.10 and 3.20 Å, 2 Na at 3.21 and 3.24 Å and 2 Yb at 3.60 Å", "Sr": "1 As at 3.29 Å and 4 Sb at 3.41 Å", "Yb": "1 As at 3.06 Å, 4 Sb at 3.31 Å and 6 Na (4 at 3.60 and 2 at 3.83 Å)", "Sb": "3 Na (2 at 3.10 and 1 at 3.20 Å), 2 Yb at 3.31 Å and 4 Sr at 3.41 Å", "As": "6 Na (4 at 2.96 and 2 at 3.06 Å), 1 Yb at 3.06 Å and 2 Sr at 3.29 Å"}, "lowest_mixture_of_other_formulas": [{"formula": "NaSrSb", "space_group": "P-62m", "share_of_atoms": 0.583, "formation_energy_eV_per_atom": -1.029, "structure_is_by_analogy": true}, {"formula": "Yb4As3", "space_group": "I-43d", "share_of_atoms": 0.194, "formation_energy_eV_per_atom": -1.538, "structure_is_from": "the Materials Project"}, {"formula": "Na3Sb", "space_group": "P6_3/mmc", "share_of_atoms": 0.111, "formation_energy_eV_per_atom": -0.56, "structure_is_from": "the Materials Project"}, {"formula": "NaSrAs", "space_group": "P-62m", "share_of_atoms": 0.083, "formation_energy_eV_per_atom": -1.074, "structure_is_from": "the Materials Project"}, {"formula": "Na", "share_of_atoms": 0.028}], "energy_above_that_mixture_meV_per_atom": 61}, "notes_on_the_results": {"notes": ["The values with spin–orbit coupling rest on a further run, with no atom moved. All the others leave it out. The states vary steeply with energy near the Fermi level, so their average can be far from the density at that level itself.", "With a gap as narrow as this crystal's, r²SCAN+rVV10 can put the wrong valley lowest, as it does in Ge.", "The formation energy is relative to bcc Na, fcc Sr (ferromagnetic in r²SCAN+rVV10, unlike the real metal; the moments lower that metal by about 8 meV per Sr atom), fcc Yb, rhombohedral Sb and grey As.", "No moments survive from a start with parallel spins.", "The band gap is direct, at Γ. r²SCAN puts ytterbium's filled 4f states too high, so the real gap may be much wider than r²SCAN's.", "With spin–orbit coupling any gap is at most 0.01 eV."]}, "run_times": {"relaxation_and_ground_state": ["The learned potential PET-MAD, first guess at the structure, which DFT may not use (9 atoms): 13 s on 4 vCPUs (Intel Xeon).", "r²SCAN+rVV10 single point, 6 runs (9 atoms): from 17 s (54 k-points, light settings) to 41 s (192 k-points) on 4 vCPUs (Intel Xeon), summing to 2.8 min.", "r²SCAN+rVV10 relaxation (9 atoms, 72 k-points, 5 steps): 26 s on 16 vCPUs (Intel Xeon).", "r²SCAN+rVV10 single point with band energies (9 atoms, 96 k-points, bands at 102 k-points): 25 s on 16 vCPUs (Intel Xeon).", "r²SCAN+rVV10 single point with band energies (9 atoms, 96 k-points, bands at 4 k-points): 19 s on 4 vCPUs (Intel Xeon).", "r²SCAN+rVV10+SOC single point with band energies (9 atoms, 54 k-points, bands at 10 k-points): 30 s on 16 vCPUs (Intel Xeon).", "r²SCAN+rVV10+SOC single point with density of states (9 atoms, 90 k-points, 720-point k-mesh for the density of states): 4.4 min on 16 vCPUs (Intel Xeon).", "Together these used 1.8 vCPU-hours."]}}